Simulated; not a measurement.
{"formula": "Li3FeN2", "space_group": "Ibam", "property": "infrared spectrum", "method": {"name": "r²SCAN, from the harmonic vibrations at Γ and the Born charges, with those charges from Berry phases, and with the electronic permittivity in HSE06", "program": "dft", "known_error": "In our tests of r²SCAN on 200 measured infrared and Raman lines of 41 crystals, half of the frequencies were within 1.6% and nine in ten within 7%, soft ones worst, but no intensity was compared with a measurement; none of those tests was on a magnet."}, "notes": ["In our tests HSE06's electronic permittivity was 5% below the measured one in MnO, and 7 to 25% below PBEsol+U's in four oxides.", "By symmetry, the optical modes are 3Ag + 6B1g + 4B2g + 5B3g, seen in Raman spectra alone; 4B1u + 4B2u + 5B3u, seen in infrared spectra alone; and 2Au, seen in neither.", "Only a few kinds of bond are examined in naming a mode's motion, so it may also stretch others.", "The magnetic order has less symmetry than the atoms, and the modes are averaged over its domains, so any splitting that it causes is left out.", "The lines are at their harmonic, transverse frequencies. Stability away from Γ wasn't calculated. Intensities are areas, averaged over directions and for a mole of the formula as it's written. A relative one has the largest as 100, and is null where symmetry forbids the line. Brackets give the direction of the field that is absorbed. Only the main shares of the kinetic energy are given.", "The remaining notes are on the crystal's structure and ground state.", "r²SCAN can choose the wrong magnetic order, or give one to a crystal that really has none."], "caution": "The crystal's structure or ground state is in some doubt; see the notes after the results.", "values": {"infrared_active_lines": 13, "strongest_line_cm-1": 496, "its_intensity_km_per_mol": 1184, "total_intensity_km_per_mol": 3399, "highest_polar_longitudinal_frequency_cm-1": 714, "lines": [{"frequency_cm-1": 165, "symmetry": "B2g", "relative_intensity": null, "raman_active": true, "kinetic_energy": "Fe 73%, Li 25%"}, {"frequency_cm-1": 170, "symmetry": "B1u (∥ c)", "relative_intensity": 1, "raman_active": false, "kinetic_energy": "Li 98%"}, {"frequency_cm-1": 174, "symmetry": "B3g", "relative_intensity": null, "raman_active": true, "kinetic_energy": "Fe 68%, Li 29%"}, {"frequency_cm-1": 196, "symmetry": "B3g", "relative_intensity": null, "raman_active": true, "kinetic_energy": "Li 79%, Fe 21%"}, {"frequency_cm-1": 214, "symmetry": "B1u (∥ c)", "relative_intensity": 0, "raman_active": false, "kinetic_energy": "Li 79%, Fe 18%"}, {"frequency_cm-1": 219, "symmetry": "B3u (∥ a)", "relative_intensity": 7, "raman_active": false, "kinetic_energy": "Li 81%, Fe 17%"}, {"frequency_cm-1": 223, "symmetry": "B1u (∥ c)", "relative_intensity": 2, "raman_active": false, "kinetic_energy": "Li 84%, Fe 15%"}, {"frequency_cm-1": 341, "symmetry": "B2g", "relative_intensity": null, "raman_active": true, "kinetic_energy": "Li 76%, Fe 23%"}, {"frequency_cm-1": 359, "symmetry": "B2u (∥ b)", "relative_intensity": 2, "raman_active": false, "kinetic_energy": "Li 54%, Fe 32%"}, {"frequency_cm-1": 364, "symmetry": "B1g", "relative_intensity": null, "raman_active": true, "kinetic_energy": "N 99%"}, {"frequency_cm-1": 387, "symmetry": "B1g", "relative_intensity": null, "raman_active": true, "kinetic_energy": "Fe 85%"}, {"frequency_cm-1": 400, "symmetry": "B3u (∥ a)", "relative_intensity": 0, "raman_active": false, "kinetic_energy": "N 90%"}, {"frequency_cm-1": 443, "symmetry": "B2u (∥ b)", "relative_intensity": 7, "raman_active": false, "kinetic_energy": "N 78%, Li 21%"}, {"frequency_cm-1": 449, "symmetry": "Ag", "relative_intensity": null, "raman_active": true, "kinetic_energy": "N 52%, Li 48%"}, {"frequency_cm-1": 451, "symmetry": "B3g", "relative_intensity": null, "raman_active": true, "kinetic_energy": "N 96%", "motion": "stretches Fe–N"}, {"frequency_cm-1": 452, "symmetry": "Au", "relative_intensity": null, "raman_active": false, "kinetic_energy": "Li 98%"}, {"frequency_cm-1": 461, "symmetry": "B1u (∥ c)", "relative_intensity": 65, "raman_active": false, "kinetic_energy": "N 70%, Li 19%", "motion": "stretches Fe–N"}, {"frequency_cm-1": 470, "symmetry": "Ag", "relative_intensity": null, "raman_active": true, "kinetic_energy": "Li 52%, N 48%"}, {"frequency_cm-1": 478, "symmetry": "B3g", "relative_intensity": null, "raman_active": true, "kinetic_energy": "Li 99%"}, {"frequency_cm-1": 483, "symmetry": "B2g", "relative_intensity": null, "raman_active": true, "kinetic_energy": "N 97%", "motion": "stretches Fe–N"}, {"frequency_cm-1": 489, "symmetry": "B3u (∥ a)", "relative_intensity": 79, "raman_active": false, "kinetic_energy": "N 57%, Li 31%", "motion": "stretches Fe–N"}, {"frequency_cm-1": 490, "symmetry": "B1g", "relative_intensity": null, "raman_active": true, "kinetic_energy": "Li 69%, N 30%"}, {"frequency_cm-1": 496, "symmetry": "B2u (∥ b)", "relative_intensity": 100, "raman_active": false, "kinetic_energy": "N 63%, Li 32%", "motion": "stretches Fe–N"}, {"frequency_cm-1": 499, "symmetry": "Au", "relative_intensity": null, "raman_active": false, "kinetic_energy": "N 98%", "motion": "stretches Fe–N"}, {"frequency_cm-1": 504, "symmetry": "B1g", "relative_intensity": null, "raman_active": true, "kinetic_energy": "Li 89%"}, {"frequency_cm-1": 523, "symmetry": "B2g", "relative_intensity": null, "raman_active": true, "kinetic_energy": "Li 99%"}, {"frequency_cm-1": 557, "symmetry": "B3g", "relative_intensity": null, "raman_active": true, "kinetic_energy": "Li 89%"}, {"frequency_cm-1": 559, "symmetry": "B1g", "relative_intensity": null, "raman_active": true, "kinetic_energy": "Li 100%"}, {"frequency_cm-1": 586, "symmetry": "B3u (∥ a)", "relative_intensity": 20, "raman_active": false, "kinetic_energy": "Li 87%"}, {"frequency_cm-1": 598, "symmetry": "B1g", "relative_intensity": null, "raman_active": true, "kinetic_energy": "N 49%, Li 40%", "motion": "stretches Fe–N"}, {"frequency_cm-1": 603, "symmetry": "B3u (∥ a)", "relative_intensity": 2, "raman_active": false, "kinetic_energy": "Li 74%, Fe 15%"}, {"frequency_cm-1": 635, "symmetry": "B2u (∥ b)", "relative_intensity": 0, "raman_active": false, "kinetic_energy": "Li 72%, N 18%"}, {"frequency_cm-1": 661, "symmetry": "Ag", "relative_intensity": null, "raman_active": true, "kinetic_energy": "N 100%", "motion": "stretches Fe–N"}]}, "structure": {"cell": {"a": 4.828, "b": 9.579, "c": 4.758}, "sites": [["Li", "4a", 0, 0, 0.25], ["Li", "8g", 0, 0.2409, 0.25], ["Fe", "4b", 0.5, 0, 0.25], ["N", "8j", 0.2253, 0.3851, 0]], "relaxed_in": "r²SCAN", "starting_structure": "a calculated one from the Materials Project"}, "ground_state": {"method": "r²SCAN", "program": "dft", "energy_above_hull_meV_per_atom": 0, "magnetic_order": "antiferromagnetic"}, "notes_on_the_results": {"notes": ["The Born charges, as means over directions and each element's atoms, are 0.96 for Li, 1.24 for Fe and −2.07 for N. A line's dipole needn't follow from the mean Born charges, since their principal values run from 0.34 to 1.39 for Li and from −2.96 to −1.33 for N.", "The remaining notes are on the crystal's structure and ground state.", "The crystal's relaxation began in space group C2/m with 12 atoms in the primitive cell, and ended within 0.03 Å of the higher symmetry of space group Ibam.", "Without a U, the gap in r²SCAN of a compound with moments on an open d shell can be several times too narrow."]}, "run_times": {"this_property": ["r²SCAN finite-difference Γ-point phonons with their ground state (24 atoms, 81 k-points, spin-polarised): 2.8 min on 16 vCPUs (AMD EPYC).", "r²SCAN single point with Berry-phase polarisation, 21 runs (24 atoms, 6×6×6 k-mesh, spin-polarised): 10 to 47 s each on 16 vCPUs (AMD EPYC), summing to 11 min.", "HSE06 single point (24 atoms, 24 k-points, spin-polarised): 19 s on 16 vCPUs (AMD EPYC).", "HSE06 DFPT permittivity and Born charges with their ground state (24 atoms, 24 k-points, further k-points of its own for the field's response, spin-polarised): 3.2 min on 32 vCPUs (AMD EPYC).", "Together these used 5.6 vCPU-hours."]}}